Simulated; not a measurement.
{"formula": "IrPt3", "space_group": "R-3m", "property": "electric field gradients and quadrupole couplings", "method": {"name": "r²SCAN", "program": "dft", "known_error": "These runs use's own PAW data, which differ from the ground state's."}, "notes": ["The gradients are for atoms at rest. Vzz is the tensor's principal value of largest size. A coupling is the size of eQVzz/h, for the isotope's tabulated quadrupole moment Q (Stone, IAEA, INDC(NDS)-0833, 2021). A site's number counts its element's sites in the structure's order.", "Spin–orbit coupling is left out, which can move the gradients at and beside Ir and Pt. In our tests it moved some heavy elements' by next to nothing, and Bi's in Bi₂Se₃ by over half."], "caution": "The crystal's structure or ground state is in some doubt; see the notes after the results.", "values": {"sites": {"Ir": {"Vzz_1e21_V_per_m2": 1.73, "asymmetry": 0.0, "Vzz_axis": "along c", "isotope": "191Ir", "quadrupole_coupling_size_MHz": 34.0, "highest_NQR_line_MHz": 17.0}, "Pt1": {"Vzz_1e21_V_per_m2": 0.47, "asymmetry": 0.0}, "Pt2": {"Vzz_1e21_V_per_m2": 3.64, "asymmetry": 0.0}}}, "structure": {"cell": {"a": 2.777, "c": 26.973}, "sites": [["Ir", "3a", 0, 0, 0], ["Pt", "3b", 0, 0, 0.5], ["Pt", "6c", 0, 0, 0.2519]], "relaxed_in": "r²SCAN", "starting_structure": "a calculated one from the Alexandria database"}, "ground_state": {"method": "r²SCAN", "program": "dft", "energy_above_hull_meV_per_atom": 40, "magnetic_order": "none"}, "notes_on_the_results": {"notes": ["By Löwdin's projections in the DFT code, Ir's d orbitals hold 7.87 electrons, and dxy + dx²−y² − (dxz + dyz)/2 − dz² is +0.04, with z along the axis of Vzz. These counts move charge from anions to cations, so they compare only between sites with like neighbours, and to about 0.03 electron. A positive imbalance makes Vzz more positive, but uneven p orbitals, which aren't counted, often outweigh it.", "The gradient at Pt1 and Pt2 is what is left of large parts that cancel.", "The gradient at Ir is less sure than the known error says.", "At Pt1 and Pt2, a coarser mesh of k-points may change the gradient by up to a quarter, or by 0.04 × 10²¹ V/m² where it is small.", "We haven't compared a gradient at Pt1 and Pt2 with measurement, so the known error doesn't cover it.", "The remaining notes are on the crystal's structure and ground state.", "Another structure of this formula, one from Alexandria in space group P4/nmm, lies 29 meV per atom below the crystal."]}, "run_times": {"this_property": ["r²SCAN single point with electric field gradients (4 atoms, 16,000 k-points): 62 s on 4 vCPUs (Intel Xeon).", "r²SCAN single point with electric field gradients on a coarser k-mesh as a check (4 atoms, 6,912 k-points): 80 s on 4 vCPUs (Intel Xeon).", "r²SCAN single point (4 atoms, 3,456 k-points): 27 s on 4 vCPUs (AMD EPYC).", "Together these used 11 vCPU-minutes."]}}